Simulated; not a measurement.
{"formula": "La2CrVS6", "space_group": "P2_1/c", "property": "a calculation that gave no result", "of": {"calculation": "magnetocrystalline anisotropy", "settings": {"functional": "r2SCAN", "self-consistent": false}}, "method": {"name": "magnetocrystalline anisotropy, for the crystal as relaxed in r²SCAN", "program": "dft"}, "notes": ["The remaining notes are on the crystal's structure and ground state.", "r²SCAN can choose the wrong magnetic order, or give one to a crystal that really has none."], "caution": "The crystal's structure or ground state is in some doubt; see the notes after the results.", "structure": {"cell": {"a": 6.391, "b": 6.988, "c": 11.242, "beta": 124.45}, "sites": [["La", "4e", 0.215, 0.0914, 0.7491], ["Cr", "2a", 0, 0, 0], ["V", "2d", 0.5, 0, 0.5], ["S", "4e", 0.1366, 0.1954, 0.4518], ["S", "4e", 0.2687, 0.6909, 0.4545], ["S", "4e", 0.3478, 0.0171, 0.2497]], "relaxed_in": "r²SCAN", "starting_structure": "a calculated one from the Alexandria database"}, "ground_state": {"method": "r²SCAN", "program": "dft", "energy_above_hull_meV_per_atom": 19, "magnetic_order": "ferromagnetic"}, "notes_on_the_results": {"notes": ["The anisotropy is not settled, since the spins' response to spin–orbit coupling comes out unstable. An unstable response may be the method's fault, or the calculated collinear order may be no minimum.", "The remaining notes are on the crystal's structure and ground state.", "Without a U, the gap in r²SCAN of a compound with moments on an open d shell can be several times too narrow."]}, "run_times": {"this_calculation": ["r²SCAN single point with force-theorem magnetic anisotropy, stopped by an error, 3 runs (20 atoms, 36 k-points, spin-polarised): 53 s to 2.0 min each on 16 vCPUs (AMD EPYC), summing to 4.0 min."]}}